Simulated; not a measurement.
{"formula": "Ni3Al", "space_group": "Pm-3m", "property": "relaxed structure and ground state", "method": {"name": "r²SCAN+D3", "program": "dft", "in_general": "The crystal is relaxed with density functional theory in a plane-wave PAW code, using r²SCAN+D3, with spin. That is r²SCAN, a meta-GGA functional, with the D3(BJ) correction for dispersion forces. DFT starts from a learned potential's guess (PET-MAD or PET-OMat) where that lies near the starting structure, and from the starting structure too where the guess goes far. A few collinear magnetic orders are tried wherever a moment survives, and the relaxation keeps the starting symmetry unless such an order lowers it. All this is at 0 K, for perfectly ordered crystals, without zero-point energy, spin–orbit coupling or a Hubbard U. D3 adds an attraction between pairs of atoms, whose strength goes by their elements and their numbers of neighbours. It is used with Becke–Johnson damping and without its three-body term. D4 has one, but its pair terms differ too, since they depend on charges and have other fitted numbers. In the binding between layers, chains or molecules, that difference outweighed the triples in about half of 38 crystals that we compared. For some elements the pairs' strength can change abruptly with the number of neighbours, which put steps of up to 75 meV per atom in the energies of their measured crystals as we scaled the cells. Such steps turned up with Cr, Mn, Fe, Co, Ni, Ge, Mo, Tc, Ru, Pd, In, Sn, W, Re, Tl and Pb, though seldom with some of them.", "caveats": ["In our tests, without D3, r²SCAN made most magnetic metals' net moments too large, a few by over half. A weak moment can be several times too large, and even a large one may not be real."]}, "notes": ["In our tests, without D3, r²SCAN made most magnetic metals' net moments too large, a few by over half. A weak moment can be several times too large, and even a large one may not be real.", "The dispersion term of r²SCAN+D3 can change abruptly with an atom's number of neighbours. As we scaled measured crystals' cells, this put steps of up to 15 meV per atom in the energies of some with Ni. We didn't check this crystal or its elements' references for such a step. One could make its cell and energy wrong."], "structure": {"cell": {"a": 3.507}, "sites": [["Ni", "3c", 0, 0.5, 0.5], ["Al", "1a", 0, 0, 0]], "relaxed_in": "r²SCAN+D3", "starting_structure": "a calculated one from the Materials Project", "before_relaxation": {"space_group": "Pm-3m", "cell": {"a": 3.523}, "sites": [["Ni", "3c", 0, 0.5, 0.5], ["Al", "1a", 0, 0, 0]]}}, "values": {"volume_Å3_per_atom": 10.79, "density_g_per_cm3": 7.82, "formation_energy_eV_per_atom": -0.435, "band_gap_eV": 0.0, "magnetic_order": "ferromagnetic", "net_spin_moment_μB_per_formula_unit": 0.88, "largest_atomic_spin_moment_μB": 0.36}, "notes_on_the_results": {"notes": ["Relaxed Ni₃Al: space group Pm-3m, 4 atoms in the primitive cell, 10.79 Å³ per atom, 7.82 g/cm³", "Neighbours: Ni has 8 Ni at 2.48 Å and 4 Al at 2.48 Å [cuboctahedron]. Al has 12 Ni at 2.48 Å [cuboctahedron]. The shortest Al–Al distance is 3.51 Å.", "Formation energy: −0.435 eV per atom, from ferromagnetic fcc Ni (space group Fm-3m) and fcc Al (space group Fm-3m).", "Magnetism: ferromagnetic, with a net moment of 0.88 μB per formula unit (μ₀M = 0.239 T). The moments within atomic spheres, whose radii are about 0.4 of each atom's shortest bond and so grow with it, are Ni 0.36, Al −0.03 μB.", "This is the lowest state found from eight collinear starts. On the structure relaxed from parallel spins, rougher runs with fewer k-points give the states these energies in meV per Ni, by the share of Ni–Ni pairs that are opposed: parallel, 0; 1/4 at 2.48 Å (0.2 μB on Ni), +23; no moments, +28. With each relaxed and with the full k-points, the best other state lies 26 meV per Ni higher. An order that turns over less often, as with two layers up and two down, or unevenly, as with one spin in four, lies closer to parallel spins, at +23 meV per Ni in the rougher runs, but isn't counted as the best other state.", "Band gap (r²SCAN+D3): none, so it is a metal. The density of states at the Fermi level, averaged over about 0.1 eV, is 0.50 per eV per atom. Its spin polarisation is 60%, in favour of the minority spin."]}, "run_times": {"this_calculation": ["r²SCAN+D3 single point, 10 runs: from 2 s (4 atoms, 686 k-points, light settings) to 47 s (8 atoms, 432 k-points, spin-polarised, light settings) on 4 vCPUs, summing to 2.3 min.", "r²SCAN+D3 single point (16 atoms, 256 k-points, spin-polarised, light settings): 14 s on 16 vCPUs (Intel Xeon).", "r²SCAN+D3 relaxation, 2 runs (4 atoms): 14 s (864 k-points, spin-polarised, 5 steps) and 28 s (5,324 k-points, 4 steps) on 4 vCPUs.", "r²SCAN+D3 relaxation (4 atoms, 5,324 k-points, spin-polarised, 4 steps): 33 s on 16 vCPUs (Intel Xeon).", "r²SCAN+D3 single point with band energies (4 atoms, 5,324 k-points, bands at 176 k-points, spin-polarised): 20 s on 4 vCPUs (AMD EPYC).", "s-dftd3, D3 dispersion energies at several volumes (4 atoms): 1 s on 4 vCPUs (AMD EPYC).", "Together these used 26 vCPU-minutes."]}}